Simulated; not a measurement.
{"formula": "Cu2SiTe3", "space_group": "Cc", "property": "dielectric response", "method": {"name": "r²SCAN perturbation theory for the field, and r²SCAN+rVV10 finite displacements for the vibrations, at 0 K", "program": "dft", "known_error": "In our tests against measurements, in r²SCAN, electronic permittivities over 5, in transition metals' compounds, were typically 16% too high (12 crystals), and static ones under 20 in those compounds were 13% off (10, mostly measured at room temperature)."}, "notes": ["In our tests on crystals that have gaps under 1.5 eV and no Pb or Bi, the electronic permittivity was up to 40% off.", "Our six compounds of Cu had electronic permittivities 15 to 38% too high.", "The indices and the reflectance, at normal incidence, hold well below the gap and above the vibrations, and the polarisability is by Clausius and Mossotti's relation. A single permittivity is a mean over directions, and the single index and the reflectance follow from the mean electronic permittivity. The principal indices are listed lowest first, and the birefringence is their spread.", "Tensors have x along a and y in the plane of a and b, and a Born tensor is that of the atom at its site's listed position, with a row for each direction of the field. An element's sites are numbered in the structure's order.", "The listed frequencies are harmonic, at Γ and transverse, with each degenerate set given once. Stability away from Γ wasn't calculated.", "The static permittivity is for a cell that keeps its shape, so it leaves out any part from a piezoelectric strain.", "The remaining notes are on the crystal's structure and ground state.", "The ground state's two gaps alone don't show whether spin–orbit coupling has inverted the bands.", "r²SCAN+rVV10 puts Cu's and Ag's filled d levels too high, so such a compound's gap is typically 0.6 to 1.1 eV too narrow, and can close.", "With spin–orbit coupling a gap in r²SCAN+rVV10 is usually too narrow, unless the bands are inverted, so it needn't be nearer the real one than the gap without."], "caution": "Some of these results are doubtful; see the notes after them.", "structure": {"cell": {"a": 7.191, "b": 12.532, "c": 7.208, "beta": 108.97}, "sites": [["Cu", "4a", 0, 0.0851, 0], ["Cu", "4a", 0.0127, 0.2534, 0.5045], ["Si", "4a", 0.0219, 0.415, 0.0201], ["Te", "4a", 0.3799, 0.084, 0.1345], ["Te", "4a", 0.3858, 0.2481, 0.6329], ["Te", "4a", 0.391, 0.4151, 0.1265]], "relaxed_in": "r²SCAN+rVV10", "starting_structure": "a calculated one from the Materials Project"}, "values": {"static_permittivity": 15.6, "electronic_permittivity": 14.4, "ionic_permittivity": 1.22, "refractive_index": 3.8, "principal_refractive_indices": [3.643, 3.72, 4.021], "birefringence": 0.378, "reflectance_below_the_gap": 0.34, "electronic_polarisability_Å3_per_formula_unit": 30.0, "static_permittivity_tensor": [[14.3, 0, -0.9], [0, 14.8, 0], [-0.9, 0, 17.8]], "electronic_permittivity_tensor": [[13.4, 0, -0.5], [0, 13.8, 0], [-0.5, 0, 16.1]], "born_charges_e": [{"site": "Cu1", "mean": 0.71, "tensor": [[0.58, -0.25, -0.02], [0.18, 0.76, -0.01], [-0.15, 0.03, 0.79]]}, {"site": "Cu2", "mean": 0.76, "tensor": [[0.76, -0.13, 0.03], [0.23, 0.62, 0.09], [0.04, -0.29, 0.89]]}, {"site": "Si", "mean": 2.35, "tensor": [[2.31, 0.06, -0.14], [-0.14, 2.2, -0.55], [-0.29, 0.14, 2.54]]}, {"site": "Te1", "mean": -1.31, "tensor": [[-0.8, 0.45, 0.23], [0.22, -1.19, -0.76], [0.42, -0.91, -1.95]]}, {"site": "Te2", "mean": -1.23, "tensor": [[-1.32, 0.03, 0.16], [-0.07, -1.34, -0.24], [0.33, 0.09, -1.03]]}, {"site": "Te3", "mean": -1.28, "tensor": [[-1.53, -0.05, -0.27], [0.1, -1.05, 0.03], [-0.35, -0.02, -1.25]]}], "infrared_active_frequencies_cm-1": [44, 45, 51, 60, 69, 70, 84, 87, 90, 94, 130, 130, 136, 137, 142, 147, 153, 158, 159, 170, 172, 176, 181, 187, 187, 187, 189, 272, 305, 324, 331, 358, 359], "permittivity_that_each_adds": [0.01, 0.05, 0.01, 0.0, 0.0, 0.01, 0.03, 0.0, 0.0, 0.02, 0.0, 0.02, 0.0, 0.02, 0.01, 0.0, 0.0, 0.01, 0.0, 0.01, 0.02, 0.03, 0.07, 0.0, 0.05, 0.04, 0.01, 0.39, 0.04, 0.15, 0.04, 0.02, 0.17], "other_optical_frequencies_cm-1": [], "highest_polar_longitudinal_frequency_cm-1": 366}, "ground_state": {"method": "r²SCAN+rVV10", "program": "dft", "energy_above_hull_meV_per_atom": 21, "magnetic_order": "none"}, "notes_on_the_results": {"notes": ["The least direct gap is only 0.52 eV in r²SCAN+rVV10, whose gaps are usually too narrow, so the electronic permittivity and the figures that grow with it may be too large. In our tests r²SCAN's ε∞ was 7% above measurement in GaAs, but 29% in Cu₂O, whose band edge has d states.", "Of the 1.22 that the ions add to the mean permittivity, 0.39 comes from the vibration at 272 cm⁻¹ (kinetic energy 85% Si and 14% Te), 0.17 from that at 359 cm⁻¹ (89% Si and 11% Te) and 0.15 from that at 324 cm⁻¹ (89% Si and 11% Te). The polar vibrations' mean frequency, weighted by what each adds and taken over inverse squares, is 204 cm⁻¹. That leaves out those under 69 cm⁻¹, which together add only 0.06.", "The lowest optical vibration's kinetic energy is 63% Te and 34% Cu, and the highest one's 89% Si and 11% Te.", "Spin–orbit coupling may invert the bands, and these values, which leave it out, could then be far off.", "The remaining notes are on the crystal's structure and ground state.", "Only estimates put some other structures of this formula higher, so one may still be lower. They rest on stored DFT results in the DFT code's r²SCAN, shifted by a fit to the scale of the DFT code's r²SCAN+rVV10. Only the shift depends on structures that a learned potential relaxed."]}, "run_times": {"this_property": ["r²SCAN+rVV10 finite-difference Γ-point phonons with their ground state (12 atoms, 135 k-points): 18 s on one H100 GPU.", "r²SCAN DFPT permittivity and Born charges with their ground state (12 atoms, 135 k-points, further k-points of its own for the field's response): 14 min on 4 vCPUs (Intel Xeon 6975P-C).", "Together these used 55 vCPU-minutes and 18 s of an H100."]}}